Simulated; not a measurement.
{"material": "Cmc2₁ MoP₂(010) on P6/mmm SrPd₅(11-21)", "family": "joints between two conductors", "design": {"substrate": "SrPd5", "film": "MoP2", "fit": 1}, "method": "One abrupt interface between two stoichiometric slabs in vacuum, at 0 K, with the film strained to the substrate. Indices are on the axes of each space group's standard setting. Each crystal was relaxed beforehand in r²SCAN+rVV10 in VASP. The learned potential PET-MAD ranked its faces and endings, and with D3 chose the arrangement, and but for magnetic metals and some other magnets set the film's thinning and inner displacements and each slab's far face, which DFT holds as they are. r²SCAN+rVV10 in our DFT code (PAW, 480 eV, dipole correction) relaxed up to 6 Å on each side of the interface, and the same atoms of each slab alone, for up to three pairs of endings. The values are those of the pair with the highest work of separation less the cost of its two cuts, which is the potential's less what the bare slabs gain in DFT.", "check_against_measurements": {"summary": "The works were compared with published values for 30 pairs. The 6 pairs of solid elements, whose values rest on estimated surface energies, were 0.27 J/m² off (root mean square), but the 24 of a metal on a carbide, nitride or boride, mostly measured as liquid drops and then raised by 28% (the median by which the solid metals' calculated surface energies exceed their liquids' measured surface tensions), were 1.3 J/m² too high on average, and their differences hardly beat predicting none (1.15 against 1.26 J/m²). The work functions of 41 faces, nearly all of elements, were 0.31 eV off, and 0.11 eV too low on average. Works between other compounds, and the distance, are unchecked. About a fifth of the library was added after this comparison: most of its magnets, ordered alloys and semimetals, every crystal of over 24 atoms, and those with Pr, Nd or a noble gas.", "properties": {"work of separation": {"bar": "missed, with an error in a change of 1.18 J/m², against a bar of 0.45 and 1.44 for predicting no change", "least_change_taken_as_resolved": "1.45 J/m²"}, "contact potential": {"bar": "missed, with an error in a change of 0.41 eV, against a bar of 0.30 and 0.82 for predicting no change", "least_change_taken_as_resolved": "0.45 eV"}}}, "warnings": ["Nothing tests how far the two crystals would react in time, or whether this interface could be grown. Other faces, endings or oxygen contents can give very different values."], "caution": "Some of these results are doubtful; see the notes after them.", "substrate": {"formula": "SrPd5", "space_group": "P6/mmm", "lattice_lengths_A": [5.387, 5.387, 4.39], "face": "(11-21)", "cells_in_the_ending": 1, "outer_planes_before_relaxing": "SrPd₄, Pd at 1.1 Å, SrPd₄ at 2.3 Å", "on_the_relaxed_bare_face": "each element's outermost atom lies at a depth of 0.0 Å for Pd and 0.1 Å for Sr", "bare_work_function_eV": 4.11}, "film": {"formula": "MoP2", "space_group": "Cmc2_1", "lattice_lengths_A": [3.156, 11.183, 4.99], "face": "(010)", "cells_in_the_ending": 1, "outer_planes_before_relaxing": "P, MoP at 1.3 Å", "on_the_relaxed_bare_face": "each element's outermost atom lies at a depth of 0.0 Å for P and 1.2 Å for Mo", "note": "The lattice lengths are the unstrained crystal's, and the bare levels the strained film's.", "bare_work_function_eV": 4.91}, "fit": "6 cells of MoP₂(010) on 2 of SrPd₅(11-21), with [100] along [1-100], in 96.1 Å² and 180 atoms; the film is strained by +3.2% and −1.4% in the plane and −0.2% along its normal", "values": {"work_of_separation_J_per_m2": 2.81, "shortest_distance_across_A": 2.18, "contact_potential_eV": 0.8}, "standard_errors": {}, "definitions": {"work_of_separation_J_per_m2": "The energy to part the interface into two relaxed slabs, with the film still strained.", "shortest_distance_across_A": "The shortest distance between an atom of the substrate and one of the film.", "contact_potential_eV": "The film's work function less the substrate's, on the bare faces that join."}, "search": ["the learned potential PET-MAD, with D3's dispersion, relaxed 32 placings of 2 pairs of endings, and has a work of separation of 3.11 J/m² for this one", "SrPd₅ ends, before relaxing and in one cell of its face, in SrPd₄, Pd at 1.1 Å, SrPd₄ at 2.3 Å", "MoP₂ ends, before relaxing and in one cell of its face, in P, MoP at 1.3 Å"], "other_endings": ["in the same DFT with SrPd₅ ending in Pd, SrPd₄ at 1.1 Å, Pd at 2.3 Å, which ranks 0.34 J/m² behind: contact potential +0.49 eV and work of separation 2.47 J/m², with a bare work function of 4.43 eV for SrPd₅ and P–Pd nearest across (its joined cell's furthest atom, of P, moved 0.83 Å)"], "bonding": "shortest distance across 2.18 Å (P–Pd, the film's atom first); contacts within 1.17 times their covalent radii and 0.7 Å of both atoms' shortest: P–Pd 20.8 per nm² at 2.18–2.53 Å, Mo–Pd 4.2 per nm² at 2.90–3.10 Å, P–Sr 3.1 per nm² at 2.94–3.29 Å, Mo–Sr 2.1 per nm² at 3.52–3.55 Å", "structure": {"cell_A": [[6.264, 6.916, 0.0], [-7.635, 6.916, 0.0], [0.0, 0.0, 43.2]], "symbols": "Pd Sr Pd Pd Pd Pd Pd Sr Pd Pd Pd Pd Pd Sr Pd Pd Pd Pd Pd Sr Pd Pd Pd Pd Pd Sr Pd Pd Pd Pd Pd Sr Pd Pd Pd Pd Pd Sr Pd Pd Pd Pd Pd Sr Pd Pd Pd Pd Pd Sr Pd Pd Pd Pd Pd Sr Pd Pd Pd Pd Pd Sr Pd Pd Pd Pd Pd Sr Pd Pd Pd Pd P Mo P P Mo P P Mo P P Mo P P Mo P P Mo P P Mo P P Mo P P Mo P P Mo P P Mo P P Mo P P Mo P P Mo P P Mo P P Mo P P Mo P P Mo P P Mo P P Mo P P Mo P P Mo P P Mo P P Mo P P Mo P P Mo P P Mo P P Mo P P Mo P P Mo P P Mo P P Mo P P Mo P P Mo P P Mo P P Mo P", "substrate_atoms": 72, "positions_from_the_learned_potential_A": [[-4.42, 10.3, 6.92], [-2.16, 8.26, 7.84], [2.77, 5.81, 7.92], [0.76, 3.59, 7.93], [-2.41, 11.61, 7.88], [-5.52, 8.17, 7.88], [0.31, 6.02, 8.97], [2.77, 3.79, 10.2], [0.66, 1.5, 10.13], [4.84, 6.12, 10.13], [-4.54, 7.24, 10.18], [-1.39, 10.72, 10.18], [-2.43, 8.5, 11.31], [-0.0, 6.3, 12.45], [-2.77, 10.91, 12.45], [-4.86, 8.6, 12.45], [0.34, 2.84, 12.45], [3.47, 6.3, 12.45], [2.43, 4.09, 13.59], [-2.81, 8.73, 14.72], [2.08, 6.47, 14.79], [0.03, 4.18, 14.78], [4.53, 5.33, 14.71], [1.47, 1.85, 14.73], [-0.36, 6.63, 15.92], [2.26, 4.27, 16.94], [-0.1, 2.04, 16.78], [4.12, 6.86, 16.83], [-5.29, 7.79, 17.22], [-2.27, 11.34, 17.08], [-3.07, 9.0, 18.36], [6.03, 6.8, 19.03], [3.88, 4.29, 19.77], [-5.3, 8.4, 19.94], [0.37, 3.16, 19.07], [-5.03, 5.66, 19.25], [-3.74, 3.39, 6.92], [-1.47, 1.34, 7.84], [-4.18, 5.81, 7.92], [0.08, 10.5, 7.93], [-1.72, 4.69, 7.88], [1.43, 8.17, 7.88], [-6.64, 6.02, 8.97], [-4.18, 3.79, 10.2], [-0.03, 8.42, 10.13], [-2.11, 6.12, 10.13], [2.41, 7.24, 10.18], [-0.7, 3.81, 10.18], [-1.74, 1.58, 11.31], [-6.95, 6.3, 12.45], [-2.09, 3.99, 12.45], [2.09, 8.6, 12.45], [-0.34, 9.75, 12.45], [-3.47, 6.3, 12.45], [-4.52, 4.09, 13.59], [-2.06, 1.87, 14.57], [-4.81, 6.47, 14.83], [-0.72, 11.05, 14.77], [-2.4, 5.33, 14.8], [0.7, 8.76, 14.68], [-0.99, 13.44, 15.87], [1.66, 10.99, 16.78], [-0.79, 9.12, 16.83], [-2.88, 6.51, 17.3], [1.76, 8.02, 17.05], [-1.23, 4.41, 17.14], [-2.21, 2.25, 18.41], [-0.32, 7.18, 18.98], [-2.31, 4.84, 19.66], [1.79, 9.67, 19.8], [-0.83, 10.47, 19.17], [2.82, 6.8, 19.19], [3.38, 4.23, 36.28], [-4.22, 9.02, 34.98], [2.1, 5.4, 34.92], [-3.63, 10.58, 33.25], [1.51, 3.83, 33.02], [1.41, 6.02, 31.84], [2.25, 3.15, 30.71], [-3.17, 10.18, 29.54], [1.05, 4.27, 29.27], [-2.59, 11.76, 27.71], [2.56, 5.0, 27.45], [0.34, 4.88, 26.28], [3.32, 4.3, 25.16], [-4.21, 9.02, 23.95], [2.11, 5.42, 23.75], [-3.63, 10.63, 22.12], [3.59, 6.16, 22.0], [1.53, 5.81, 20.76], [-0.43, 7.69, 36.28], [-0.4, 5.57, 34.98], [-1.72, 8.85, 34.92], [0.19, 7.12, 33.25], [-2.31, 7.29, 33.02], [-2.41, 9.47, 31.84], [-1.56, 6.61, 30.71], [0.65, 6.72, 29.54], [-2.76, 7.73, 29.27], [1.23, 8.3, 27.71], [-1.26, 8.46, 27.45], [-3.47, 8.34, 26.28], [-0.52, 7.76, 25.14], [-0.38, 5.57, 23.98], [-1.73, 8.87, 23.72], [0.17, 7.13, 22.08], [-0.21, 9.59, 22.0], [-2.32, 9.46, 20.65], [5.47, 6.53, 36.28], [-2.13, 11.33, 34.98], [4.18, 7.7, 34.92], [-1.54, 12.89, 33.25], [3.6, 6.13, 33.02], [3.5, 8.32, 31.84], [4.34, 5.46, 30.71], [-1.08, 12.49, 29.54], [3.14, 6.57, 29.27], [-6.76, 7.15, 27.71], [4.64, 7.3, 27.45], [2.43, 7.19, 26.28], [5.41, 6.6, 25.16], [-2.13, 11.33, 23.96], [4.16, 7.71, 23.77], [-1.58, 12.93, 22.12], [-0.59, 1.55, 22.06], [3.67, 8.39, 20.63], [1.65, 9.99, 36.28], [1.68, 7.87, 34.98], [0.37, 11.16, 34.92], [2.28, 9.43, 33.25], [-0.22, 9.59, 33.02], [-0.32, 11.78, 31.84], [0.53, 8.92, 30.71], [2.74, 9.03, 29.54], [-0.68, 10.03, 29.27], [-2.94, 3.69, 27.71], [0.83, 10.76, 27.45], [-1.39, 10.65, 26.28], [1.59, 10.05, 25.17], [1.68, 7.87, 23.97], [0.37, 11.15, 23.76], [2.26, 9.45, 22.15], [-4.36, 4.93, 22.05], [-0.15, 11.76, 20.88], [1.29, 1.92, 36.28], [-6.31, 6.72, 34.98], [0.01, 3.09, 34.92], [-5.71, 8.28, 33.25], [-0.58, 1.52, 33.02], [-0.68, 3.71, 31.84], [0.17, 0.85, 30.71], [-5.26, 7.88, 29.54], [-1.04, 1.96, 29.27], [-4.67, 9.46, 27.71], [0.47, 2.69, 27.45], [-1.74, 2.58, 26.28], [1.24, 1.98, 25.17], [-6.29, 6.71, 23.96], [0.0, 3.12, 23.81], [-5.76, 8.29, 22.16], [1.51, 3.8, 22.05], [-0.65, 3.66, 20.92], [-2.52, 5.38, 36.28], [-2.49, 3.26, 34.98], [-3.81, 6.55, 34.92], [-1.9, 4.82, 33.25], [-4.4, 4.98, 33.02], [-4.5, 7.17, 31.84], [-3.65, 4.31, 30.71], [-1.44, 4.42, 29.54], [-4.85, 5.42, 29.27], [-0.86, 6.0, 27.71], [-3.35, 6.15, 27.45], [-5.56, 6.03, 26.28], [-2.59, 5.48, 25.15], [-2.48, 3.26, 24.0], [-3.79, 6.57, 23.68], [-1.94, 4.87, 22.19], [-2.28, 7.29, 21.89], [-3.33, 7.08, 19.66]], "relaxed_positions_A": [[-4.42, 10.3, 6.92], [-2.16, 8.26, 7.84], [2.77, 5.81, 7.92], [0.76, 3.59, 7.93], [-2.41, 11.61, 7.88], [-5.52, 8.17, 7.88], [0.31, 6.02, 8.97], [2.77, 3.79, 10.2], [0.66, 1.5, 10.13], [4.84, 6.12, 10.13], [-4.54, 7.24, 10.18], [-1.39, 10.72, 10.18], [-2.43, 8.5, 11.31], [0.0, 6.3, 12.45], [-2.77, 10.91, 12.45], [-4.86, 8.6, 12.45], [0.34, 2.84, 12.45], [3.47, 6.3, 12.45], [2.43, 4.09, 13.59], [-2.81, 8.7, 14.72], [2.08, 6.47, 14.81], [0.03, 4.2, 14.78], [4.51, 5.31, 14.72], [1.48, 1.85, 14.73], [-0.38, 6.65, 15.91], [2.23, 4.26, 16.96], [-0.16, 2.04, 16.72], [4.08, 6.88, 16.8], [-5.31, 7.82, 17.23], [-2.3, 11.35, 17.12], [-3.08, 8.99, 18.41], [6.03, 6.77, 18.97], [3.83, 4.3, 19.79], [-5.3, 8.33, 19.98], [0.35, 3.02, 19.08], [-5.02, 5.63, 19.28], [-3.74, 3.39, 6.92], [-1.47, 1.34, 7.84], [-4.18, 5.81, 7.92], [0.08, 10.5, 7.93], [-1.72, 4.69, 7.88], [1.43, 8.17, 7.88], [-6.64, 6.02, 8.97], [-4.18, 3.79, 10.2], [-0.03, 8.42, 10.13], [-2.11, 6.12, 10.13], [2.41, 7.24, 10.18], [-0.7, 3.81, 10.18], [-1.74, 1.58, 11.31], [-6.95, 6.3, 12.45], [-2.09, 3.99, 12.45], [2.09, 8.6, 12.45], [-0.34, 9.75, 12.45], [-3.47, 6.3, 12.45], [-4.52, 4.09, 13.59], [-2.07, 1.87, 14.54], [-4.83, 6.46, 14.84], [-0.74, 11.04, 14.78], [-2.41, 5.33, 14.81], [0.7, 8.76, 14.68], [-1.02, 13.44, 15.85], [1.67, 11.0, 16.77], [-0.82, 9.16, 16.84], [-2.9, 6.52, 17.33], [1.74, 8.04, 17.06], [-1.23, 4.42, 17.16], [-2.22, 2.24, 18.42], [-0.33, 7.16, 18.94], [-2.29, 4.78, 19.67], [1.79, 9.7, 19.82], [-0.84, 10.49, 19.19], [2.8, 6.83, 19.22], [3.42, 4.25, 36.31], [-4.19, 9.04, 35.0], [2.13, 5.42, 34.95], [-3.59, 10.6, 33.27], [1.55, 3.85, 33.04], [1.45, 6.04, 31.86], [2.29, 3.17, 30.74], [-3.13, 10.2, 29.57], [1.09, 4.29, 29.3], [-2.55, 11.78, 27.74], [2.59, 5.02, 27.47], [0.38, 4.9, 26.3], [3.36, 4.32, 25.18], [-4.17, 9.03, 23.98], [2.14, 5.43, 23.77], [-3.59, 10.65, 22.17], [3.62, 6.18, 22.01], [1.53, 5.86, 20.81], [-0.4, 7.71, 36.31], [-0.37, 5.59, 35.0], [-1.69, 8.87, 34.95], [0.23, 7.14, 33.27], [-2.27, 7.31, 33.04], [-2.37, 9.49, 31.86], [-1.53, 6.63, 30.74], [0.68, 6.74, 29.57], [-2.73, 7.75, 29.3], [1.27, 8.32, 27.74], [-1.23, 8.48, 27.47], [-3.44, 8.36, 26.3], [-0.47, 7.78, 25.17], [-0.35, 5.58, 23.98], [-1.69, 8.9, 23.75], [0.18, 7.17, 22.12], [-0.19, 9.63, 22.0], [-2.35, 9.5, 20.7], [5.51, 6.55, 36.31], [-2.1, 11.35, 35.0], [4.22, 7.72, 34.95], [-1.5, 12.91, 33.27], [3.63, 6.15, 33.04], [3.53, 8.34, 31.86], [4.38, 5.48, 30.74], [-1.05, 12.51, 29.57], [3.18, 6.59, 29.3], [-6.73, 7.17, 27.74], [4.68, 7.32, 27.47], [2.47, 7.21, 26.3], [5.44, 6.63, 25.18], [-2.09, 11.35, 23.98], [4.22, 7.74, 23.76], [-1.55, 12.96, 22.18], [-0.53, 1.58, 22.03], [3.67, 8.41, 20.69], [1.69, 10.01, 36.31], [1.72, 7.89, 35.0], [0.4, 11.18, 34.95], [2.31, 9.45, 33.27], [-0.18, 9.61, 33.04], [-0.28, 11.8, 31.86], [0.56, 8.94, 30.74], [2.77, 9.05, 29.57], [-0.64, 10.05, 29.3], [-2.91, 3.71, 27.74], [0.86, 10.78, 27.47], [-1.35, 10.67, 26.3], [1.63, 10.07, 25.19], [1.72, 7.89, 23.97], [0.41, 11.17, 23.78], [2.28, 9.48, 22.17], [-4.34, 4.95, 22.03], [-0.18, 11.81, 20.91], [1.33, 1.94, 36.31], [-6.27, 6.74, 35.0], [0.04, 3.11, 34.95], [-5.68, 8.3, 33.27], [-0.54, 1.54, 33.04], [-0.64, 3.73, 31.86], [0.2, 0.87, 30.74], [-5.22, 7.9, 29.57], [-1.0, 1.98, 29.3], [-4.64, 9.48, 27.74], [0.5, 2.71, 27.47], [-1.71, 2.6, 26.3], [1.27, 2.01, 25.19], [-6.26, 6.73, 23.98], [0.04, 3.13, 23.81], [-5.7, 8.3, 22.19], [1.55, 3.82, 22.05], [-0.59, 3.71, 20.93], [-2.49, 5.4, 36.31], [-2.46, 3.28, 35.0], [-3.77, 6.57, 34.95], [-1.86, 4.84, 33.27], [-4.36, 5.0, 33.04], [-4.46, 7.19, 31.86], [-3.62, 4.33, 30.74], [-1.4, 4.44, 29.57], [-4.82, 5.44, 29.3], [-0.82, 6.02, 27.74], [-3.31, 6.17, 27.47], [-5.53, 6.05, 26.3], [-2.56, 5.49, 25.16], [-2.44, 3.27, 23.99], [-3.76, 6.57, 23.7], [-1.92, 4.9, 22.17], [-2.25, 7.34, 21.92], [-3.3, 7.02, 19.68]], "largest_force_eV_per_A": 0.073}, "notes_on_the_results": {"warnings": ["The joined cell has rearranged, moving an atom of Pd in SrPd₅ by 1.6 Å and an atom of P in MoP₂ by 1.6 Å, and another search could end elsewhere.", "The crystals have begun to react or mix, and the values include that. These atoms have lost at least half of their shortest bonds to their own crystal, and are bonded to the other: 1 P of MoP₂ (from P to Pd)."]}, "run_times": ["structure search with the learned potential PET-MAD and D3 (180 atoms): 352 s on 16 vCPUs (Intel Xeon).", "r²SCAN+rVV10 relaxation of a slab in our DFT code, 5 runs (72 to 180 atoms): 97 to 1,035 s each on 16 vCPUs (Intel Xeon).", "r²SCAN+rVV10 single point of a slab in our DFT code, 2 runs (180 atoms): 218 to 779 s each on 60 vCPUs (AMD EPYC, Intel Xeon).", "r²SCAN+rVV10 single point of a slab in our DFT code, 3 runs (72 to 108 atoms): 113 to 346 s each on 16 vCPUs (Intel Xeon)."]}